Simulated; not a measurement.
{"formula": "ZnGa3Sb4", "space_group": "I-42m", "property": "Mössbauer parameters", "of": {"nucleus": "121Sb"}, "method": {"name": "r²SCAN+rVV10", "program": "dft", "known_error": "In our tests its isomer shifts missed 16 measured ones by 0.5 mm/s on average, and its quadrupole couplings missed 83 measured ones of various elements, three of them Sb's, by 10% in the median."}, "notes": ["The parameters are for atoms at rest. Velocities are for the γ ray of 37.13 keV. The coupling is eQVzz, for the ground level's tabulated quadrupole moment Q of −543 mb (Stone, IAEA, INDC(NDS)-0833, 2021).", "The isomer shift is against InSb, from the density at the nucleus by a straight line that is fitted to the measured shifts of 16 sites. In our tests that line put InSb itself at +0.47 mm/s, and not at zero. How well it ranks similar crystals hasn't been tested.", "Spin–orbit coupling is left out, which can move the gradients at and beside Sb. In our tests it moved some heavy elements' by next to nothing, and Bi's in Bi₂Se₃ by over half."], "structure": {"cell": {"a": 6.078, "c": 12.158}, "sites": [["Zn", "2a", 0, 0, 0], ["Ga", "2b", 0, 0, 0.5], ["Ga", "4d", 0, 0.5, 0.25], ["Sb", "8i", 0.2477, 0.2477, 0.1236]], "relaxed_in": "r²SCAN+rVV10", "starting_structure": "a calculated one from the Alexandria database"}, "values": {"sites": {"Sb": {"isomer_shift_mm_per_s": 0.37, "quadrupole_coupling_mm_per_s": 3.85, "Vzz_1e21_V_per_m2": -8.78, "asymmetry": 0.05, "Vzz_axis": "towards a neighbouring Zn"}}}, "ground_state": {"method": "r²SCAN+rVV10", "program": "dft", "energy_above_hull_meV_per_atom": 32, "magnetic_order": "none"}, "notes_on_the_results": {"notes": ["By Löwdin's projections, Sb's valence shell holds 1.52 s and 3.53 p electrons, of which the p orbital along the axis of Vzz holds 1.34 electrons, and the two across it 1.10 each on average. These counts move charge from anions to cations, so they compare only between sites with like neighbours, and to about 0.03 electron. In our tests such counts followed large changes of a gradient, but not always those of about 10%. In a few test crystals an s electron was worth about −19 mm/s of shift, and a p electron +1."]}, "run_times": {"this_property": ["r²SCAN+rVV10 single point with electric field gradients, 2 runs (8 atoms): 14 s (864 k-points) and 35 s (2,025 k-points) on 16 vCPUs.", "r²SCAN+rVV10 single point (8 atoms, 392 k-points): 37 s on 4 vCPUs (AMD EPYC).", "Together these used 16 vCPU-minutes."]}}